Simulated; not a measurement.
{"formula": "V2Pd6Pt", "space_group": "C2/m", "property": "plasma frequency and Fermi velocity", "method": {"name": "r²SCAN", "program": "The DFT code and BoltzTraP2 26.3.1", "known_error": "In our tests on 28 metals, its plasma frequencies missed the measured ones by 13% in the median and were mostly too high, most of all in the magnets Fe and FeSn, at 1.7 and 2.6 times the measured."}, "notes": ["The sums over the Fermi surface are at 300 K, without spin–orbit coupling, averaged over magnetic domains. The plasma frequency is Drude's, unscreened. All electrons are taken to have one mean free path λ, which isn't calculated. Correlations that make electrons heavier are left out.", "These are the figures of the magnetic order that is given, and can change much with that order.", "The remaining notes are on the crystal's structure and ground state.", "r²SCAN can give a metal moments that are too large, or that the real one lacks, and can choose the wrong order."], "caution": "Some of these results are doubtful; see the notes after them.", "values": {"plasma_frequency_eV": 2.61, "rms_fermi_velocity_1e5_m_per_s": 2.1, "resistivity_times_mean_free_path_1e-16_ohm_m2": 16.8, "lowest_plasma_frequency_eV": 2.4, "highest_plasma_frequency_eV": 2.77, "resistivity_times_mean_free_path_along_best_axis_1e-16_ohm_m2": 15.2, "resistivity_times_mean_free_path_along_worst_axis_1e-16_ohm_m2": 19.5}, "structure": {"cell": {"a": 11.748, "b": 3.818, "c": 6.183, "beta": 108.33}, "sites": [["V", "4i", 0.4426, 0, 0.6725], ["Pd", "4i", 0.1051, 0, 0.6625], ["Pd", "4i", 0.2187, 0, 0.3375], ["Pd", "4i", 0.3345, 0, -0.0006], ["Pt", "2a", 0, 0, 0]], "relaxed_in": "r²SCAN", "starting_structure": "a calculated one from the Alexandria database"}, "ground_state": {"method": "r²SCAN", "program": "dft", "energy_above_hull_meV_per_atom": 26, "magnetic_order": "antiferromagnetic"}, "notes_on_the_results": {"notes": ["The plasma frequency is 2.77 eV at 7° from [10−1], 2.65 along b and 2.40 at 29° from [101], with a root mean square of 2.61. On their own k-mesh, these sums have 0.87 states per eV and atom at the Fermi level.", "The resistivity times λ is 15.2 × 10⁻¹⁶ Ω m² at 9° from [10−1], 16.1 along b and 19.5 at 27° from [101], with a harmonic mean of 16.8.", "A check of the slopes at some points suggests that the interpolation makes the plasma frequency about 5% too low."]}, "run_times": {"this_property": ["r²SCAN single point with band energies, 57 runs (18 atoms, 378 k-points, spin-polarised): from 73 s (bands at 223 k-points) to 2.5 min (bands at 302 k-points) on 16 vCPUs (AMD EPYC), summing to 1.7 h.", "BoltzTraP2, band interpolation and Boltzmann transport, 3 runs (18 atoms): from 4 s (22 bands, 170 irreducible k-points) to 9 s (22 bands, 1,156 irreducible k-points) on 4 vCPUs (AMD EPYC), summing to 18 s.", "BoltzTraP2, band interpolation and Boltzmann transport, 2 runs (18 atoms): 41 s (22 bands, 3,214 irreducible k-points) and 5.3 min (24 bands, 9,364 irreducible k-points) on 32 vCPUs (AMD EPYC).", "Together these used 31 vCPU-hours."]}}